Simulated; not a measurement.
{"formula": "CaZnGe2N4", "space_group": "I-4", "property": "lattice thermal conductivity", "of": {"temperature_K": 600}, "method": {"name": "the phonons' Boltzmann equation with three-phonon, four-phonon and isotope scattering, and wave-like tunnelling between branches, on forces from r²SCAN", "program": "The DFT code, phono3py 4.13 and FourPhonon 1.3, with our own scripts for the force constants", "known_error": "In our test of r²SCAN near 300 K on 44 crystals that are bonded in three dimensions, it lay typically 13% above single crystals' measured values and 50% above polycrystals', and one in ten was off by a factor of 2."}, "notes": ["The crystal is taken as perfectly ordered, and any mixing of its elements on one kind of site, as in a solid solution, would usually lower the conductivity, and greatly if their masses differ widely.", "The conductivity is a mean over directions, for the perfect lattice as it is at 0 K, whether or not that survives to this temperature.", "The force constants were fitted to the forces in 178 randomly displaced supercells, with Born charges found by perturbation theory with r²SCAN.", "The strongest bonds set the cubic forces' share, which says little of a loosely held atom.", "The carriers' medians are weighted by the heat that each mode carries, and that of the free path needn't be the product of the other two. These medians follow whichever modes still carry the heat, so more scattering can raise them.", "Branches are counted from the lowest at each wavevector.", "The phonons' mesh has 1,134 wavevectors, and a listed mode's share of the heat is that of all its equivalent wavevectors together. The modes nearest Γ also stand for the longer waves that the mesh misses, so their shares, and those of the lowest frequencies, depend on the mesh.", "Tunnelling between branches is in the conductivity, and is left out of the shares of the heat and of the medians.", "An element's sites are numbered in the order in which the structure lists them.", "Wavevectors q are in the reciprocal axes of the conventional cell.", "The remaining notes are on the crystal's structure and ground state.", "The gap in r²SCAN is typically 20 to 30% too narrow, by our tests."], "values": {"conductivity_W_per_m_K": 5.8, "conductivity_by_axis_W_per_m_K": {"a": 6.0, "b": 6.0, "c": 5.6}, "isotopically_pure_conductivity_W_per_m_K": 5.9, "conductivity_in_100_nm_grains_W_per_m_K": 4.1, "conductivity_by_axis_within_one_100_nm_grain_W_per_m_K": {"a": 4.3, "b": 4.3, "c": 3.7}, "frequency_below_which_heat_is_carried_in_100_nm_grains_cm-1": {"50%": 83, "90%": 225}, "percent_of_heat_by_the_lowest_three_branches_in_100_nm_grains": 75, "lattice_thermal_diffusivity_mm2_per_s": 1.9, "isochoric_heat_capacity_MJ_per_m3_K": 3.04, "heat_carriers": {"median_free_path_nm": 32, "median_speed_km_per_s": 4.1, "median_lifetime_ps": 7.0, "percent_of_heat_capacity_that_carries_half_the_heat": 0.52}, "frequency_below_which_heat_is_carried_cm-1": {"50%": 68, "90%": 200}, "percent_of_heat_by_frequency_cm-1": {"0 to 50": 31, "50 to 75": 28, "75 to 100": 15, "100 to 125": 8, "125 to 150": 3, "150 to 175": 3, "175 to 200": 3, "200 to 225": 3, "225 to 250": 2, "over 250": 5}, "percent_of_heat_by_branch": {"1": 31, "2": 27, "3": 24, "4": 2, "5": 2, "6": 2, "7 to 24": 12}, "modes_that_carry_the_most_heat": [{"branch": 1, "at": "q = (1/9, 0, 1/7)", "equivalent_wavevectors": 8, "frequency_cm-1": 26, "speed_km_per_s": 4.1, "lifetime_ps": 41, "percent_of_heat": 5.9}, {"branch": 3, "at": "q = (1/9, 0, 1/7)", "equivalent_wavevectors": 8, "frequency_cm-1": 70, "speed_km_per_s": 7.2, "lifetime_ps": 11, "percent_of_heat": 4.9}, {"branch": 3, "at": "q = (1/9, 0, 0)", "equivalent_wavevectors": 4, "frequency_cm-1": 54, "speed_km_per_s": 7.2, "lifetime_ps": 16, "percent_of_heat": 4.5}, {"branch": 2, "at": "q = (1/9, 0, 0)", "equivalent_wavevectors": 4, "frequency_cm-1": 34, "speed_km_per_s": 4.5, "lifetime_ps": 36, "percent_of_heat": 4.0}, {"branch": 1, "at": "q = (1/9, 1/9, 1/7)", "equivalent_wavevectors": 8, "frequency_cm-1": 35, "speed_km_per_s": 5.2, "lifetime_ps": 18, "percent_of_heat": 3.7}, {"branch": 3, "at": "q = (0, 0, 1/7)", "equivalent_wavevectors": 2, "frequency_cm-1": 30, "speed_km_per_s": 5.0, "lifetime_ps": 73, "percent_of_heat": 3.6}, {"branch": 2, "at": "q = (1/9, 0, 1/7)", "equivalent_wavevectors": 8, "frequency_cm-1": 38, "speed_km_per_s": 4.4, "lifetime_ps": 13, "percent_of_heat": 2.2}, {"branch": 3, "at": "q = (1/9, 0, 2/7)", "equivalent_wavevectors": 8, "frequency_cm-1": 94, "speed_km_per_s": 6.7, "lifetime_ps": 6.5, "percent_of_heat": 1.9}], "heat_capacity_weighted_anharmonic_linewidth_percent_of_frequency": 3.3, "cubic_forces_at_classical_thermal_displacements_percent_of_harmonic": 20, "four_phonon_percent_of_heat_carrying_phonons_scattering": 14, "tunnelling_percent_of_conductivity": 7}, "structure": {"cell": {"a": 4.967, "c": 8.058}, "sites": [["Ca", "2a", 0, 0, 0], ["Zn", "2c", 0, 0.5, 0.25], ["Ge", "2b", 0, 0, 0.5], ["Ge", "2d", 0, 0.5, 0.75], ["N", "8g", 0.192, 0.2313, 0.6361]], "relaxed_in": "r²SCAN", "starting_structure": "a calculated one from the Open Quantum Materials Database"}, "ground_state": {"method": "r²SCAN", "program": "dft", "energy_above_hull_meV_per_atom": 83, "magnetic_order": "none"}, "notes_on_the_results": {"notes": ["The conductivity would be 17% higher without four-phonon scattering, and unchanged in the relaxation-time approximation.", "Our own correction for the longest sound waves, which phono3py's mesh samples poorly, gives 14% of the conductivity.", "The grains' walls are taken to scatter every phonon. The conductivity in grains includes 0.41 W/(m K) of tunnelling, which was calculated again with the walls' scattering added to the modes' widths. The values by axis within one grain include tunnelling.", "Tunnelling isn't calculated again for the mean values without four-phonon scattering and with one isotope of each element, but is held at 0.41 W/(m K).", "By the fitted force constants, the lowest optical mode at Γ is 162 cm⁻¹, moving the atoms mostly along c, with 73% of its kinetic energy on Zn and 24% on Ge (20% on Ge2); and the lowest mode of the waves that double the cell, at q = (1/2, 0, 1/2), is 72 cm⁻¹, with 51% of its kinetic energy on Ca, 23% on Ge (14% on Ge2), 15% on N and 11% on Zn. A mode can be low because its atoms are heavy, so these shares needn't show which atom is held most loosely.", "A separate calculation of its harmonic spectrum, by frozen waves, found no imaginary mode at its own wavevectors."]}, "run_times": {"this_property": ["Drawing of randomly displaced supercells: 2 s on 4 vCPUs (AMD EPYC).", "r²SCAN single point, 180 runs: from 5 s (24 atoms, 12 k-points) to 30 s (40 atoms, 12 k-points) on 4 vCPUs, summing to 45 min.", "r²SCAN single point, 2 runs (40 atoms, 16 k-points): 16 to 19 s each on 16 vCPUs (Intel Xeon).", "r²SCAN DFPT permittivity and Born charges with their ground state (8 atoms, 144 k-points, further k-points of its own for the field's response): 27 s on 16 vCPUs (Intel Xeon).", "phono3py and FourPhonon, phonon Boltzmann transport with three-phonon scattering and randomly sampled four-phonon processes, after a fit of force constants to given forces (8 atoms, 1,134 three-phonon q-points): 2.9 min on 16 vCPUs (AMD EPYC).", "Together these used 4.0 vCPU-hours."]}}